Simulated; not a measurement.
{"formula": "LaPt2P2", "space_group": "P4/nmm", "property": "electric field gradients and quadrupole couplings", "method": {"name": "r²SCAN", "program": "dft", "known_error": "In our tests on 74 crystals, 83 quadrupole couplings of various elements lay typically 10% from the measured ones, and within 25% four times in five, though small ones can be far off."}, "notes": ["The gradients are for atoms at rest. Vzz is the tensor's principal value of largest size. A coupling is the size of eQVzz/h, for the isotope's tabulated quadrupole moment Q (Stone, IAEA, INDC(NDS)-0833, 2021). A site's number counts its element's sites in the structure's order.", "Spin–orbit coupling is left out, which can move the gradients at and beside Pt. In our tests it moved some heavy elements' by next to nothing, and Bi's in Bi₂Se₃ by over half."], "caution": "Some of these results are doubtful; see the notes after them.", "values": {"sites": {"La": {"Vzz_1e21_V_per_m2": -4.15, "asymmetry": 0.0, "Vzz_axis": "along c (towards a neighbouring Pt)", "isotope": "139La", "quadrupole_coupling_size_MHz": 20.7, "highest_NQR_line_MHz": 4.43}, "Pt1": {"Vzz_1e21_V_per_m2": null}, "Pt2": {"Vzz_1e21_V_per_m2": null}, "P1": {"Vzz_1e21_V_per_m2": -2.81, "asymmetry": 0.0}, "P2": {"Vzz_1e21_V_per_m2": 0.76, "asymmetry": 0.0}}}, "structure": {"origin_choice": 2, "cell": {"a": 4.361, "c": 9.485}, "sites": [["La", "2c", 0.25, 0.25, 0.2527], ["Pt", "2a", 0.75, 0.25, 0], ["Pt", "2c", 0.25, 0.25, 0.6115], ["P", "2b", 0.75, 0.25, 0.5], ["P", "2c", 0.25, 0.25, 0.8684]], "relaxed_in": "r²SCAN", "starting_structure": "a calculated one from the Alexandria database"}, "ground_state": {"method": "r²SCAN", "program": "dft", "energy_above_hull_meV_per_atom": 95, "magnetic_order": "none"}, "notes_on_the_results": {"notes": ["In 10²¹ V/m², Vzz comes out as −5.66 (asymmetry 0.00) at Pt1 and −4.35 (asymmetry 0.00) at Pt2. That isn't given as a value, since it's what is left of large parts that cancel, on which our codes have disagreed.", "At P1 and P2, a coarser mesh of k-points may change the gradient by up to a quarter, or by 0.04 × 10²¹ V/m² where it is small.", "The remaining notes are on the crystal's structure and ground state.", "Another structure of this formula, one built by analogy with a form of PrPt₂P₂, in space group I4/mmm, lies 11 meV per atom below the crystal."]}, "run_times": {"this_property": ["r²SCAN single point with electric field gradients (10 atoms, 2,028 k-points): 19 s on 16 vCPUs (Intel Xeon).", "r²SCAN single point with electric field gradients (10 atoms, 1,024 k-points): 26 s on 4 vCPUs (Intel Xeon).", "Together these used 6.8 vCPU-minutes."]}}